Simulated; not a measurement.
{"formula": "TlIn2GaSe4", "space_group": "I222", "property": "refractive index and optical absorption", "method": {"name": "r²SCAN with spin–orbit coupling, by independent particles, with the shift that would give HSE06's gap without the coupling, and without excitons, local fields or phonons", "program": "dft", "known_error": "In our tests it missed 15 measured gaps of compounds of Tl, Pb or Bi by 0.4 eV on average, mostly too low, and eight refractive indices were 4% too high."}, "notes": ["Each transition is smeared by 0.1 eV, which limits how well an onset is placed.", "The remaining notes are on the crystal's structure and ground state.", "The ground state's two gaps alone don't show whether spin–orbit coupling has inverted the bands.", "With spin–orbit coupling a gap in r²SCAN+rVV10 is usually too narrow, unless the bands are inverted, so it needn't be nearer the real one than the gap without."], "caution": "Some of these results are doubtful; see the notes after them.", "structure": {"cell": {"a": 6.612, "b": 8.01, "c": 8.045}, "sites": [["Tl", "2a", 0, 0, 0], ["In", "2b", 0.5, 0, 0], ["In", "2d", 0, 0.5, 0], ["Ga", "2c", 0, 0, 0.5], ["Se", "8k", 0.2303, 0.1686, 0.667]], "relaxed_in": "r²SCAN+rVV10", "starting_structure": "a calculated one from the Materials Project"}, "values": {"refractive_index_at_long_wavelengths": 3.1, "electronic_permittivity": 9.62, "refractive_index_at_589_nm": 3.72, "refractive_index_at_589_nm_by_polarisation": {"along a": 3.72, "along b": 3.75, "along c": 3.7}, "birefringence_at_long_wavelengths": 0.221, "birefringence_at_589_nm": 0.051, "abbe_number": null, "onset_of_direct_absorption_at_1_per_μm_eV": 1.71, "onset_above_band_gap_eV": 1.24, "onset_of_direct_absorption_at_10_per_μm_eV": 2.35, "direct_absorption_at_589_nm_per_μm": 5.9, "efficiency_of_an_ideal_solar_cell_0.5_μm_thick_by_direct_absorption_percent": 6.6}, "ground_state": {"method": "r²SCAN+rVV10", "program": "dft", "energy_above_hull_meV_per_atom": 49, "magnetic_order": "none"}, "notes_on_the_results": {"notes": ["Every transition is moved up by 0.16 eV, which without the coupling would make the least direct gap 0.58 eV, as in HSE06. The coupling narrows r²SCAN's least direct gap by 0.11 eV, to 0.31 eV, which the shift makes 0.47 eV. It narrows r²SCAN's band gap by 0.11 eV, and the same change turns the 0.58 eV in HSE06 into 0.47 eV.", "Direct absorption that is under 1 per μm, but can still matter in a thick piece, begins at the least direct gap of 0.47 eV.", "Some polarisation reaches 1 per μm at 1.19 eV, and at 1.84 eV all of them do, a spread of 0.64 eV. By axis, it is first reached at 1.19 eV along a, 1.72 eV along b and 1.84 eV along c. In between, the strongest absorption falls back to 0.93 per μm, at 1.38 eV.", "Up to 7 eV, the mean ε₂, smoothed by 0.1 eV, has a peak of 14 at 4.5 eV.", "Light of 589 nm lies above the direct gap, so the index there is the real part of a complex one, which we haven't tested and which can change fast with the wavelength. The mean index rises by 0.4373 from 656 to 486 nm, for an Abbe number of 6.2, which doesn't count, since the crystal absorbs at or near those wavelengths.", "Sunlight (AM1.5G) offers 66.8 mA/cm² above the band gap of 0.47 eV, of which a film 500 nm thick on a mirror, with no reflection at its front, absorbs 36.2. With only the radiative loss of a perfect absorber with that gap, a film's efficiency would be 6.6%.", "Without the coupling, by the same functional and shift, absorption would reach 1 per μm at 1.84 eV, which is 1.26 eV above its band gap of 0.58 eV; the spread between polarisations would be 0.65 eV; at 589 nm the absorption would be 4.1 per μm and the index 3.69; a film's efficiency would be 8.3%.", "The coupling could be strong enough here to have inverted the bands, which this crystal's symmetry wouldn't show. If it has, this isn't an ordinary insulator's spectrum.", "The onsets share the error of HSE06's gap. In our tests on 27 semiconductors to which it gave under 1 eV, HSE06 missed the measured gap by 0.2 eV on average.", "The remaining notes are on the crystal's structure and ground state.", "In r²SCAN+rVV10, a gap as narrow as this crystal's is often half the real one, or less."]}, "run_times": {"this_property": ["r²SCAN single point, 2 runs (8 atoms): 6 s (45 k-points) and 15 s (192 k-points) on 4 vCPUs.", "r²SCAN single point with band energies, 2 runs (8 atoms, 108 k-points): 7 s (bands at 4 k-points) and 51 s (bands at 95 k-points) on 4 vCPUs (Intel Xeon).", "HSE06 single point with band energies (8 atoms, 4×4×4 k-mesh, bands at 1 k-point): 42 s on 16 vCPUs (Intel Xeon).", "r²SCAN+SOC single point with band energies (8 atoms, 4×4×4 k-mesh, with a search for the band edges over many further k-points): 13 s on 16 vCPUs (Intel Xeon).", "r²SCAN+SOC ground state and band symmetries (8 atoms, 4×4×4 k-mesh): 56 s on 16 vCPUs (Intel Xeon).", "r²SCAN+SOC single point with independent-particle optics (8 atoms, 5×5×5 k-mesh, 15×15×15 k-mesh for the optics, 194 bands): 13 min on 16 vCPUs (Intel Xeon).", "r²SCAN single point with independent-particle optics (8 atoms, 5×5×5 k-mesh, 15×15×15 k-mesh for the optics, 97 bands): 40 s on 16 vCPUs (AMD EPYC).", "r²SCAN single point with independent-particle optics (8 atoms, 144 k-points, 72-point k-mesh for the optics, 97 bands, k·p interpolation between the k-points): 72 s on 4 vCPUs (Intel Xeon).", "Together these used 4.2 vCPU-hours."]}}